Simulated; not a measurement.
{"property": "capture of carriers at a defect's level", "host": "silicon", "formula": "Si", "space_group": "Fd-3m", "defect": "B on a site of Si next to an interstitial Ni", "symbol": "B_Si–Ni_i", "level": "(0/-1)", "series": ["Capture at the levels of B_Si–Ni_i in silicon", "Capture at the (0/-1) level of B_Si in silicon, alone and with a neighbouring defect", "Capture at the (0/-1) level of Ni_i in silicon, alone and with a neighbouring defect"], "method": "Every value is calculated by DFT, and not measured, in our plane-wave PAW DFT code. Each is under its method's name: the screened hybrid HSE06; DD-r²SCAN, which is r²SCAN with a share of 1/ε∞ = 0.089 of unscreened exact exchange; the middle-range hybrid HISS; or plain r²SCAN, whose gap is too narrow. The cell has 216 sites, on r²SCAN's lattice, with a shifted 2×2×2 k-mesh and smooth cutoffs centred on 360 eV (HSE06 and HISS) and 480 eV (DD-r²SCAN and r²SCAN). Each charge's start came from a search of many sites, shapes and spins in r²SCAN and HSE06, on an earlier build. HSE06 relaxed those starts. To find two states that a downhill path joins, one charge's structure is then given the other charge and relaxed. Each method relaxed both states at those spins, and followed each along the line through the minima, with closed shells kept unpolarised. Lower electronic states were searched for at both minima's structures, and not at the other points. The points take a looser SCF tolerance than the default, which moved a test's energy by under 0.2 meV. Where the carrier leaves its orbital on the defect, the difference of the two curves is extended as a straight line. Levels have Kumagai and Oba's correction (Phys. Rev. B 89, 195205), and count from that method's own band edges. Cross-sections follow Alkauskas, Yan and Van de Walle (Phys. Rev. B 90, 075202), on each method's anharmonic curves. All take HSE06's electron–phonon coupling with the bands within 26 meV of the edge, uncorrected for the cell's charge, and a point charge's Sommerfeld factor at HSE06's harmonic mean mass. That analysis is by our own code. There is no spin–orbit coupling, dispersion term, vibrational entropy or narrowing of the gap by vibrations.", "lab_check": {"result": "This kind missed most of the marks that were set before it was compared with measurements. Only its levels passed. The figures are HSE06's, mostly for Si, Ge and GaN, and no gate oxide or silicon nitride was checked.", "levels": "Passed in HSE06 and DD-r²SCAN, and missed in the other two. 55 of 57 were found, and missed by 0.13 eV on average (10% of the gap), and by up to 0.67. DD-r²SCAN's missed by 0.13, HISS's by 0.18 and r²SCAN's by 0.28. Differences within a host missed by 0.14 eV, which is 90% of their mean size, though those over 0.2 eV had the right sign in 93% of pairs. The only three in oxides (Ga₂O₃ and ZnO) were all about 0.4 eV too shallow (34 to 71% of their depth). HSE06's gaps of GaN and AlN are 8% too narrow, and the other hybrids' 5 to 16% too wide. Oxides' gaps may be further off.", "relaxation_energies": "Missed. 20 were too large by 0.17 eV on average (53% of the measured mean), as an offset and not a factor, and the other hybrids' were larger still. In GaN about 0.07 eV of that comes from how the measured ones are defined. Changes within a host were good to 28%, and those over 0.1 eV had the right sign in 96% of pairs. Ten phonon energies were 37% too low, largely as they leave out the ions beyond the cell.", "light": "Missed. All 16 energies were too low, by 0.45 eV on average (17%; DD-r²SCAN's missed by 12% and HISS's by 11%) and by up to 1.3 in ZnO, though changes over 0.2 eV within a host all had the right sign. Ten widths in GaN were within 11% on average, but their order was unreliable.", "cross_sections": "Missed badly. 30 of 44 got a value. The 16 that release under three times their relaxation energy were off by a median factor of 10, and by up to 10⁵. The other 14 were off by a median factor of about 6,000, and by up to 10¹⁰ or more, nearly all too low, as were all 7 at attractive centres.", "barriers": "Missed. The cross-sections' own had a value for only 11, which missed by 0.02 eV on average, or as much as their size. Of the 16 classical barriers on the curves, 8 were under 0.1 eV, and the rest were 0.12 to 2.3 eV. So a high barrier or a small cross-section here doesn't show that the real capture is slow."}, "known_error": "A random sample, of 69 levels of 25 defects, was repeated in HSE06 in a cell about twice as large, at one k-point. In gaps over 2 eV the levels moved by 0.3% of the gap on average, the relaxation energies by 1.5% of their mean and the barriers by 5% of theirs. In narrower gaps those were 1.3%, 7% and 27%, the last mostly in a few cases. Cross-sections typically moved under twofold, but at worst by over 10⁵ (in Ge). By the later, fuller set of those repeats, about one in nine distances between the minima, and one in seven Huang–Rhys factors, moved by 10% or more. Searching 26 crossings in all coordinates changed their barriers by about 20% of their mean, and lowered 5 by over 0.1 eV. In a small cell, VASP's HSE06 repeated 172 sums of the two relaxation energies to 0.3% of their mean in the wider gaps, and to 0.5% in the narrower. In one more it ended in another electronic state, and was 55% higher. A barrier that rests on an extended curve is rough. Searching 61 defects again, with three times the random moves, found a lower state at 7 of their 183 stable charges (4%).", "definitions": "Q is the mass-weighted distance along the straight line from the higher charge's minimum (x = 0) to the lower's (x = 1). A charge's relaxation energy is its energy at the other's structure above its own minimum. Its phonon energy is from the cell's curvature along Q about that minimum, and its Huang–Rhys factor counts the phonons in its relaxation. A barrier on the curves is the least classical energy at which the two states meet, with the carrier at its band's edge. Tunnelling or a crossing off the line can make a real activation energy far lower, and a repulsive centre's field adds to it. Marcus's is (released − λ)²/4λ, for the mean relaxation energy λ, where the two are within twofold. A capture is inverted if it releases more than the final charge's relaxation energy. Light's energies are vertical ones, between the level and that band's edge. They're given where they lie in the gap and both charges keep the carrier on the defect, and don't show that it glows. A width is at half height, for a Gaussian. It takes one vibration along the line for all those in the cell, and so is narrower than they would give wherever soft and stiff ones both take part. A cross-section is for direct capture by many phonons alone, into one final structure, and is the coefficient over √(3kT/m), with the density-of-states mass. It leaves out capture through excited or hydrogen-like states, other vibrations, Auger capture and light, so a real one can be far larger. The carrier is taken to be in its band, though many oxides trap holes by themselves. A host's atom between the sites, with an empty site beside it, has sometimes just swung aside by about 1 Å, with its bonds whole. A small v is a vacancy.", "notes_with_values_in_HSE06_unless_they_name_another_method": ["Some of these results are doubtful; see the notes after them."], "band_gap_eV": {"HSE06": 1.14, "DD-r²SCAN": 1.15, "HISS": 1.42, "r²SCAN": 0.77}, "level_above_valence_band_eV": {"HSE06": 0.55, "DD-r²SCAN": 0.35, "HISS": 0.93, "r²SCAN": 0.18}, "distance_between_the_minima_u½Å": {"HSE06": 1.94, "DD-r²SCAN": 1.73, "HISS": 2.04, "r²SCAN": 5.29}, "longest_move_of_an_atom_Å": {"HSE06": 0.19, "DD-r²SCAN": 0.17, "HISS": 0.21, "r²SCAN": 0.66}, "states": [{"charge": 0, "net_spin_μB": 1, "structure_in_HSE06": "One Ni lies between the sites, with 1 B at 2.11 Å and 9 Si at 2.43 to 2.93 Å. One B lies on a 4-fold site of Si, with 4 Si at 2.07 to 2.17 Å and 1 Ni at 2.11 Å. Those two atoms are 2.11 Å apart.", "relaxation_is_a_rough_one_from_an_extended_curve_in": "r²SCAN", "relaxation_energy_eV": {"HSE06": 0.17, "DD-r²SCAN": 0.12, "HISS": 0.21, "r²SCAN": 0.17}, "phonon_energy_meV": {"HSE06": 19, "DD-r²SCAN": 19, "HISS": 20, "r²SCAN": 13}, "Huang_Rhys_factor": {"HSE06": 8.7, "DD-r²SCAN": 6.4, "HISS": 10.0, "r²SCAN": 13.0}}, {"charge": -1, "net_spin_μB": 0, "structure_in_HSE06": "One Ni lies between the sites, with 1 B at 2.02 Å and 9 Si at 2.37 to 2.99 Å. One B lies on a 4-fold site of Si, with 1 Ni at 2.02 Å and 4 Si at 2.02 to 2.14 Å. Those two atoms are 2.02 Å apart.", "relaxation_energy_eV": {"HSE06": 0.12, "DD-r²SCAN": 0.1, "HISS": 0.16, "r²SCAN": 0.12}, "phonon_energy_meV": {"HSE06": 18, "DD-r²SCAN": 18, "HISS": 20, "r²SCAN": 14}, "Huang_Rhys_factor": {"HSE06": 6.8, "DD-r²SCAN": 5.4, "HISS": 7.9, "r²SCAN": 8.6}}], "electron_capture": {"reaction": "B_Si–Ni_i(0) + e⁻ → B_Si–Ni_i(-1)", "centre": "neutral", "energy_released_eV": {"HSE06": 0.59, "DD-r²SCAN": 0.8, "HISS": 0.49, "r²SCAN": 0.59}, "barrier_on_the_curves_eV": {"HSE06": "not found, as the level stops moving", "DD-r²SCAN": "not found, as the level stops moving", "HISS": "not found, as the level stops moving", "r²SCAN": "not found, as the level stops moving"}, "Marcus's_barrier_eV": {"HSE06": 0.33, "DD-r²SCAN": 1.1, "HISS": 0.13, "r²SCAN": 0.35}, "emitted_light_eV": {"HSE06": 0.46, "DD-r²SCAN": 0.7, "HISS": 0.33, "r²SCAN": 0.47}, "its_width_at_0_K_eV": {"HSE06": 0.09, "DD-r²SCAN": 0.08, "HISS": 0.1, "r²SCAN": 0.04}, "absorbed_light_that_frees_the_carrier_eV": {"HSE06": 0.75, "DD-r²SCAN": 0.91, "HISS": 0.7}, "no_cross_section": "The curves give none."}, "hole_capture": {"reaction": "B_Si–Ni_i(-1) + h⁺ → B_Si–Ni_i(0)", "centre": "attractive", "energy_released_eV": {"HSE06": 0.55, "DD-r²SCAN": 0.35, "HISS": 0.93, "r²SCAN": 0.18}, "barrier_rests_on_an_extended_curve_in": "HSE06, DD-r²SCAN, HISS and r²SCAN", "barrier_on_the_curves_eV": {"HSE06": 0.26, "DD-r²SCAN": 0.14, "HISS": 0.87, "r²SCAN": "0.0 to 0.1, by where the extension begins"}, "Marcus's_barrier_eV": {"HSE06": 0.28, "DD-r²SCAN": 0.14, "HISS": 0.76, "r²SCAN": 0.0}, "emitted_light_eV": {"HSE06": 0.39, "DD-r²SCAN": 0.23, "HISS": 0.72}, "its_width_at_0_K_eV": {"HSE06": 0.14, "DD-r²SCAN": 0.11, "HISS": 0.16}, "absorbed_light_that_frees_the_carrier_eV": {"HSE06": 0.68, "DD-r²SCAN": 0.45, "HISS": 1.09, "r²SCAN": 0.3}, "doubts_on_the_cross_section": "In HSE06 the capture releases over three times its relaxation energy, where one vibration gives far too little, and other routes usually take over. An attractive centre often captures much faster through its hydrogen-like states.", "direct_multiphonon_cross_section_at_300_K_cm²": {"HSE06": 1.4e-16, "DD-r²SCAN": 4e-15, "HISS": 5.3e-22}, "its_range_among_the_hybrids_in_decades": 6.9, "in_HSE06": {"coupling_eV_per_u½Å": 0.02, "coupling_taken_at": "B_Si–Ni_i(0)", "Sommerfeld_factor_at_300_K": 6.9, "coefficient_at_300_K_cm³_per_s": 2.2e-09, "cross_section_cm²": {"150 K": 1e-17, "450 K": 6.2e-16}, "its_activation_energy_near_300_K_eV": 0.1}}, "agreement_between_methods": {"the_level_lies": {"in the gap's lower half": "HSE06, DD-r²SCAN and r²SCAN", "in the gap's upper half": "HISS"}, "the_electron's_capture_is": {"inverted": "HSE06, DD-r²SCAN, HISS and r²SCAN"}, "the_hole's_capture_is": {"inverted": "HSE06, DD-r²SCAN, HISS and r²SCAN"}, "range_of_λ_among_the_hybrids_as_percent_of_its_mean": 52}, "atoms_in_HSE06": {"orbital_that_takes_the_carrier": "By Löwdin's projections at x = 0.5 and one k-point, which can make like atoms differ, it has 70% on Ni1 (mostly d) and 5% on B1 (mostly p), and 2% on the half of the atoms that is furthest from the defect.", "bonds_and_near_distances_that_change_most_Å_from_0_to_-1": ["Si8–Ni1 2.764 → 2.988", "Si4–Ni1 2.549 → 2.366", "Si2–Ni1 2.462 → 2.365", "Ni1–Si3 2.463 → 2.366", "Ni1–B1 2.107 → 2.016", "Si7–Ni1 2.549 → 2.481"], "columns": "atom | place at x = 0, in Å from the defect's middle | move to x = 1, in Å | moments at x = 0 and 1, in μB", "nearest_atoms": ["B1 | -0.64 -0.59 0.59 | -0.06 -0.03 0.03 | 0.03 0.00", "Ni1 | 0.64 0.59 -0.59 | -0.18 -0.05 0.05 | 0.81 0.00", "Si1 | -1.85 -1.77 1.77 | -0.02 -0.02 0.02 | 0.00 0.00", "Si2 | 0.56 -1.87 -0.65 | -0.02 0.05 0.03 | 0.00 0.00", "Si3 | 0.56 0.65 1.87 | -0.02 -0.03 -0.05 | 0.00 0.00", "Si4 | -1.91 0.66 -0.66 | 0.01 -0.03 0.03 | 0.01 0.00", "Si5 | 2.04 -0.65 -2.15 | -0.01 0.06 0.05 | 0.01 0.00", "Si6 | 2.04 2.15 0.65 | -0.01 -0.05 -0.06 | 0.01 0.00", "Si7 | -0.69 2.13 -2.13 | 0.03 -0.03 0.03 | 0.01 0.00", "Si8 | 3.39 0.78 -0.78 | 0.04 0.02 -0.02 | 0.01 0.00", "Si9 | 0.71 0.78 -3.51 | 0.01 0.01 0.01 | 0.00 0.00", "Si10 | 0.71 3.51 -0.78 | 0.01 -0.01 -0.01 | 0.00 0.00"]}, "curves_in_HSE06": {"columns": "x | Q in u½Å | the cell's energy in eV above its own minimum, of B_Si–Ni_i(0) | of B_Si–Ni_i(-1). Brackets mark a point that the curve leaves out, as one charge's electrons are changing their state there or before it, and a dash one that wasn't obtained.", "points": ["-3.95 | -7.66 | 2.924 | –", "-2.78 | -5.39 | 1.256 | (1.468)", "-1.87 | -3.62 | 0.615 | 0.831", "-0.91 | -1.77 | 0.142 | 0.397", "0.00 | 0.00 | 0.000 | 0.124", "0.25 | 0.48 | 0.011 | 0.073", "0.50 | 0.97 | 0.042 | 0.034", "0.75 | 1.45 | 0.095 | 0.009", "1.00 | 1.94 | 0.168 | 0.000", "2.00 | 3.87 | (0.567) | 0.188", "2.72 | 5.27 | – | 0.656", "3.38 | 6.55 | – | 1.451", "4.00 | 7.76 | – | 2.656"]}, "host_crystal": {"primitive_cell_Å": ["0.0000 2.7221 -2.7221", "-2.7221 -2.7221 0.0000", "0.0000 2.7221 2.7221"], "supercell_matrix": [[-3, -6, -3], [-3, 0, 3], [-3, 0, -3]], "nearest_image_Å": 16.3, "means_over_directions_in_HSE06": {"optical_permittivity": 11.22, "static_permittivity": 11.2}, "masses_of_one_band_and_valley_in_HSE06": {"electron": {"density_of_states": 0.32, "harmonic_mean": 0.26}, "hole": {"density_of_states": 0.57, "harmonic_mean": 0.22}}}, "notes_on_the_results": {"notes_with_values_in_HSE06_unless_they_name_another_method": ["In HSE06, DD-r²SCAN, HISS and r²SCAN the level stops moving along the line before it reaches the conduction band. An excited state, which an extended curve may follow, or other motions could still take it there, so this doesn't show that electrons are captured slowly.", "In r²SCAN an atom ended over 0.25 Å from its start, so the values are for another structure than HSE06's.", "In r²SCAN the range of the hole's barrier includes an extension from a point at which two orbitals seem to mix, which tends to be too high.", "In r²SCAN the carrier changes its orbital on the defect between the minima. The curves keep to one orbital, so barriers beyond that change are less sure.", "In r²SCAN an atom moves by over 0.6 Å, so one straight vibration describes the change only roughly."]}, "run_times": ["HSE06 relaxation and search for lower electronic states in our DFT code, 3 runs (217 atoms): 34 to 65 s each on one H200.", "HSE06 in our DFT code: both charges' relaxations, the points of both curves, and the searches for lower electronic states (217 atoms): 524 s on one H200.", "HSE06 relaxation of the perfect supercell, and band edges in the primitive cell, in our DFT code (216 atoms): 15 s on one H200.", "HSE06 electron–phonon couplings with the band edges in our DFT code (217 atoms): 259 s on one H200.", "DD-r²SCAN in our DFT code: both charges' relaxations, the points of both curves, and the searches for lower electronic states (217 atoms): 872 s on one H200.", "DD-r²SCAN relaxation of the perfect supercell, and band edges in the primitive cell, in our DFT code (216 atoms): 21 s on one H100.", "HISS in our DFT code: both charges' relaxations, the points of both curves, and the searches for lower electronic states (217 atoms): 557 s on one H200.", "HISS relaxation of the perfect supercell, and band edges in the primitive cell, in our DFT code (216 atoms): 27 s on one H200.", "r²SCAN in our DFT code: both charges' relaxations, the points of both curves, and the searches for lower electronic states (217 atoms): 3,004 s on 32 vCPUs (AMD EPYC).", "r²SCAN relaxation of the perfect supercell, and band edges in the primitive cell, in our DFT code (216 atoms): 62 s on 32 vCPUs (AMD EPYC)."]}